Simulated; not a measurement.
{"formula": "ZnS", "space_group": "F-43m", "property": "point defect", "of": {"defect": "As on S's site"}, "method": {"name": "HSE06 supercell at one k-point, with the atoms relaxed from where r²SCAN left them after a search in PBEsol, and corrected for its size, with r²SCAN's changes of energy in a larger supercell of 128 atoms", "program": "VASP 6.6.1, with our DFT code for the band gap and the permittivities, and pydefect 0.10.1 for the correction", "known_error": "Only two deep acceptors' levels were checked, which were 0.06 and 0.13 eV deeper than measured; it binds localised holes less deeply than our study in r²SCAN, by up to 2 eV in the widest gaps; those tests had no larger supercell and no relaxation in the hybrid. This method failed a later check on impurities of many sorts, though it would have passed without the cases in Ge. It missed 11 of 52 measured levels, and we allowed at most a fifth. With each missed one put at a band edge, it was off by 17% of the gap on average, and a guess of mid-gap by 24%. That leaves out 54 more, which it hadn't settled or hadn't been run for. Of the 33 in hosts other than Ge it missed 2, and was off by 9%, against that guess's 24%."}, "notes": ["Each charge's spin was chosen at a k-point that splits degenerate levels, and in PBEsol unless another came close there, so a higher one may be the true one. Only the nearest neighbours are listed, so longer bonds may be left out.", "The remaining notes are on the crystal's structure and ground state.", "The gap in r²SCAN is typically 20 to 30% too narrow, by our tests."], "caution": "Some of these results are doubtful; see the notes after them.", "structure": {"cell": {"a": 5.39}, "sites": [["Zn", "4a", 0, 0, 0], ["S", "4c", 0.25, 0.25, 0.25]], "relaxed_in": "r²SCAN", "starting_structure": "a measured one from the Crystallography Open Database"}, "values": {"host_band_gap_eV": 3.37, "stable_charges": [2, 1, 0, -1], "transition_levels": [{"charges": "+2/+1", "above_valence_band_eV": 0.09, "below_conduction_band_eV": 3.28}, {"charges": "+1/0", "above_valence_band_eV": 0.49, "below_conduction_band_eV": 2.88}, {"charges": "0/-1", "above_valence_band_eV": 1.13, "below_conduction_band_eV": 2.24}], "capture_of_a_carrier": {"charge_before": 0, "captures": "electron", "zero_phonon_line_eV": 2.24, "relaxation_energy_eV": 0.51, "mean_phonon_energy_meV": 29, "huang_rhys_factor": 17.4, "classical_barrier_to_nonradiative_capture_eV": 1.47, "emission_peak_if_radiative_eV": 1.73, "emission_width_at_300_K_eV": 0.4}}, "ground_state": {"method": "r²SCAN", "program": "our DFT code", "energy_above_hull_meV_per_atom": 0, "magnetic_order": "none"}, "notes_on_the_results": {"notes": ["Charges from +3 to −1 were calculated, in a supercell of 54 atoms whose images lie 11.4 Å apart. There, at one mean-value k-point, away from Γ, VASP relaxed 16 defect structures with PBEsol, and then, with r²SCAN, the best at each charge that the defect held. A relaxation stops, often at its first step in the second functional, once it is predicted to gain under 4 meV more in the first or 8 meV in the second, and that gain is counted. One that runs out of steps may have up to 50 meV left. The size correction (after Kumagai and Oba) uses a static permittivity of 8.5.", "VASP then relaxed the perfect cell and six of the defect's structures in HSE06, on the same lattice. The perfect cell's atoms hardly moved. The valence-band top is the perfect cell's highest level, moved by r²SCAN's step from its k-point to the true top, and the gap of 3.4 eV is HSE06's by our DFT code.", "With r²SCAN, VASP also relaxed the states that are stable or nearly so in a larger supercell, of 128 atoms whose images lie 15.2 Å apart, and corrected them likewise. That changed their energies by −0.09 eV at +2, +0.06 eV at +1, +0.10 eV at 0 and −0.03 eV at −1. HSE06 wasn't run in that cell, and its energies at those charges are given the same changes. A still larger cell might move a level by up to as much again, either way.", "As the Fermi level rises through the gap, the defect's charge goes from +2 to +1, then 0, then −1. (+2/+1) lies 0.09 eV above the valence-band top and 3.28 eV below the conduction-band bottom. (+1/0) lies 0.49 eV above the valence-band top and 2.88 eV below the conduction-band bottom. (0/−1) lies 1.13 eV above the valence-band top and 2.24 eV below the conduction-band bottom.", "Counting from the valence-band top, the study from r²SCAN's energies, in the same gap, has (+1/0) unsettled at 0.47 eV; (0/−1) at 1.25 eV. That study's energy at a charge of 0 isn't plain r²SCAN's, whose self-interaction tends to spread a carrier. The trapped hole's energy is taken from its orbital, as calculated in the same structure without that carrier.", "At a charge of −1, it has 4 Zn at 2.33 Å, where S had 4 Zn at 2.33 Å. At a charge of 0, with one unpaired electron and 47% of the atoms' spin on one As, it has 4 Zn at 2.36 to 2.48 Å, where S had 4 Zn at 2.33 Å. At a charge of +1, with two unpaired electrons and 52% of the atoms' spin on one As, it has 4 Zn at 2.45 to 2.65 Å, where S had 4 Zn at 2.33 Å. At a charge of +2, with one unpaired electron and 49% of the atoms' spin on one As, it has 1 S at 2.28 Å and 3 Zn at 2.42 to 2.58 Å, where S had 4 Zn at 2.33 Å (of which 1 Zn is now 3.29 Å away), and lies 0.7 Å off the site, and one S atom has moved 0.8 Å towards the defect's site.", "The defect's own relaxation in HSE06 gained 0.05 eV at +3, 0.02 eV at +2, 0.07 eV at +1, 0.02 eV at 0 and 0.00 eV at −1. With self-interaction taken out, the study in r²SCAN traps a hole 1.25 eV from the valence-band top, at a charge of 0. Methods can differ by half an eV or more on such a carrier, even on one structure.", "At a charge of 0 the defect can capture an electron from the conduction-band bottom, which frees 2.24 eV. The atoms then move, by 2.5 amu^½ Å in mass-weighted distance, and give 0.51 eV to phonons, so the emission peaks at 1.73 eV. Of that relaxation, 0.14 eV is the correction for the cell's size, mostly for the ions' polarisation beyond it. The motion and its forces are only those within the cell. By the forces that set off that motion, the phonons' mean energy is 29 meV, and so the Huang–Rhys factor is 17. That makes the band 0.29 eV wide at half its height in the cold, and 0.40 eV at 300 K. The two states' parabolas cross 1.5 eV up, which is the classical barrier to capture without light. Any error in HSE06's gap passes into these energies. Stiff modes rule the phonons' mean energy, so the Huang–Rhys factor is a lower bound. In our one test, HSE06 put the emission of C in GaN 0.6 eV too low.", "That near the valence-band top, and at so high a charge, (+2/+1) may not lie in the gap at all, given the error of the correction for the cell's size.", "In r²SCAN another spin lay about as low at a charge of +1. The hybrid wasn't run with that spin, so such a charge may be more stable than it seems here.", "HSE06 often makes so wide a gap too narrow, by a few tenths of an eV or, in the widest, by over 2 eV, so levels may lie further from one edge or both than is given, and one just inside the true gap may be missed.", "The functionals r²SCAN, HSE06 and DD-RSH-CAM agree that this defect can turn positive (a donor level) or negative (an acceptor level), but not on its charges: in r²SCAN it is stable at a charge of +1, 0 and −1; in HSE06 at +2, +1, 0 and −1; in DD-RSH-CAM at +3, +2, +1, 0 and −1. A level counts here however deep it is, and needn't dope the crystal. Of the levels that can be compared, (+2/+1) differs most: HSE06 and DD-RSH-CAM put it 3% and 12% of the way up their gaps, and differ by 9% of the gap. Levels that aren't settled in r²SCAN are left out of this comparison, and the functionals may differ more on those. These results aren't independent: each hybrid starts from r²SCAN's structures and spins and tries no other charge, and r²SCAN takes HSE06's band edges.", "Across a series of dopants on S's site in this crystal, r²SCAN, HSE06 and DD-RSH-CAM mostly agree on the trend of the levels that all three give as values. Among 5 dopants, 12 pairs of those levels have the same charges and lie at least 5% of the gap apart in some functional, and all three put 11 of these pairs in the same order. That leaves out any level that one of them doesn't settle, on which they may agree less."]}, "run_times": {"this_property": ["Our DFT code, r²SCAN single point (2 atoms, 6×6×6 k-mesh): 4 s on 4 vCPUs (AMD EPYC).", "Our DFT code, HSE06 single point (2 atoms, 6×6×6 k-mesh): 4 s on 16 vCPUs (AMD EPYC).", "Our DFT code, r²SCAN single point with band energies (2 atoms, 432 k-points, bands at 4 k-points): 3 s on 4 vCPUs (AMD EPYC).", "Our DFT code, r²SCAN DFPT Γ-point phonons, permittivity and Born charges with their ground state (2 atoms, 7×7×7 k-mesh, further k-points of its own for the field's response): 7 s on 4 vCPUs (AMD EPYC).", "pydefect, finite-size charge corrections, 34 runs: 1 to 4 s each on 4 vCPUs (AMD EPYC), summing to 73 s.", "Its runs, timed or not, include those on the perfect crystal, and the semilocal search for the defect's structures."]}}